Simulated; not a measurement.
{"formula": "CsBCl3", "space_group": "Pnnm", "property": "electric field gradients and quadrupole couplings", "method": {"name": "r²SCAN+rVV10", "program": "dft", "known_error": "In our tests on 74 crystals, 83 quadrupole couplings of various elements lay typically 10% from the measured ones, and within 25% four times in five, though small ones can be far off."}, "notes": ["The gradients are for atoms at rest. Vzz is the tensor's principal value of largest size. A coupling is the size of eQVzz/h, for the isotope's tabulated quadrupole moment Q (Stone, IAEA, INDC(NDS)-0833, 2021). A site's number counts its element's sites in the structure's order.", "The remaining notes are on the crystal's structure and ground state.", "The gap of a halide in r²SCAN+rVV10 is typically 25 to 35% too narrow, by our tests."], "values": {"sites": {"Cs": {"Vzz_1e21_V_per_m2": 2.27, "asymmetry": 0.55, "isotope": "133Cs", "quadrupole_coupling_size_MHz": 0.188, "highest_NQR_line_MHz": 0.039}, "B": {"Vzz_1e21_V_per_m2": -2.49, "asymmetry": 0.01, "isotope": "11B", "quadrupole_coupling_size_MHz": 2.44, "highest_NQR_line_MHz": 1.22}, "Cl1": {"Vzz_1e21_V_per_m2": 19.2, "asymmetry": 0.01, "Vzz_axis": "towards a neighbouring B", "isotope": "35Cl", "quadrupole_coupling_size_MHz": 37.9, "highest_NQR_line_MHz": 18.9}, "Cl2": {"Vzz_1e21_V_per_m2": 19.1, "asymmetry": 0.01, "Vzz_axis": "towards a neighbouring B", "isotope": "35Cl", "quadrupole_coupling_size_MHz": 37.8, "highest_NQR_line_MHz": 18.9}}}, "structure": {"cell": {"a": 7.44, "b": 10.137, "c": 7.055}, "sites": [["Cs", "4g", 0.0207, 0.2441, 0], ["B", "4g", 0.4042, 0.546, 0], ["Cl", "4g", 0.4571, 0.7295, 0], ["Cl", "8h", 0.2397, 0.01, 0.2832]], "relaxed_in": "r²SCAN+rVV10", "starting_structure": "a calculated one from the Alexandria database"}, "ground_state": {"method": "r²SCAN+rVV10", "program": "dft", "energy_above_hull_meV_per_atom": 14, "magnetic_order": "none"}, "notes_on_the_results": {"notes": ["By Löwdin's projections, Cl1's p orbital along the axis of Vzz holds 1.51 electrons, and the two across it 1.87 each on average; Cl2's p orbital along the axis of Vzz holds 1.51 electrons, and the two across it 1.87 each on average. These counts move charge from anions to cations, so they compare only between sites with like neighbours, and to about 0.03 electron. In our tests such counts followed large changes of a gradient, but not always those of about 10%."]}, "run_times": {"this_property": ["r²SCAN+rVV10 single point with electric field gradients (20 atoms, 72 k-points): 10 s on 16 vCPUs (Intel Xeon).", "r²SCAN+rVV10 single point (20 atoms, 72 k-points): 12 s on 16 vCPUs (Intel Xeon).", "Together these used 5.9 vCPU-minutes."]}}